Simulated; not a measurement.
{"formula": "CaZrAs", "space_group": "I4/mmm", "property": "plasma frequency and Fermi velocity", "method": {"name": "r²SCAN", "program": "The DFT code and BoltzTraP2 26.3.1", "known_error": "In our tests on 28 metals, its plasma frequencies missed the measured ones by 13% in the median and were mostly too high, most of all in the magnets Fe and FeSn, at 1.7 and 2.6 times the measured."}, "notes": ["BoltzTraP2 interpolated the bands from 2397 irreducible k-points. The sums over the Fermi surface are at 300 K, without spin–orbit coupling. The plasma frequency is Drude's, unscreened. All electrons are taken to have one mean free path λ, which isn't calculated. Correlations that make electrons heavier are left out."], "structure": {"cell": {"a": 4.168, "c": 16.059}, "sites": [["Ca", "4e", 0, 0, 0.1758], ["Zr", "4c", 0, 0.5, 0], ["As", "4e", 0, 0, 0.3717]], "relaxed_in": "r²SCAN", "starting_structure": "a calculated one from the Alexandria database"}, "values": {"plasma_frequency_eV": 3.46, "rms_fermi_velocity_1e5_m_per_s": 3.94, "resistivity_times_mean_free_path_1e-16_ohm_m2": 18.2, "lowest_plasma_frequency_eV": 1.65, "highest_plasma_frequency_eV": 4.07, "resistivity_times_mean_free_path_along_best_axis_1e-16_ohm_m2": 13.4, "resistivity_times_mean_free_path_along_worst_axis_1e-16_ohm_m2": 63.3}, "ground_state": {"method": "r²SCAN", "program": "dft", "energy_above_hull_meV_per_atom": 113, "magnetic_order": "none"}, "notes_on_the_results": {"notes": ["The plasma frequency is 4.07 eV in the ab plane and 1.65 along c, with a root mean square of 3.46. On their own k-mesh, these sums have 0.69 states per eV and atom at the Fermi level.", "The resistivity times λ is 13.4 × 10⁻¹⁶ Ω m² in the ab plane and 63.3 along c, with a harmonic mean of 18.2."]}, "run_times": {"this_property": ["r²SCAN single point with band energies, 2 runs (6 atoms, 400 k-points): 20 s (bands at 60 k-points) and 33 s (bands at 157 k-points) on 4 vCPUs (Intel Xeon).", "r²SCAN single point with band energies, 7 runs (6 atoms, 400 k-points): from 11 s (bands at 320 k-points) to 39 s (bands at 2,397 k-points) on 16 vCPUs (Intel Xeon), summing to 2.4 min.", "BoltzTraP2, band interpolation and Boltzmann transport, 5 runs (6 atoms, 4 bands): from 2 s (60 irreducible k-points) to 35 s (2,397 irreducible k-points) on 4 vCPUs (AMD EPYC), summing to 48 s.", "Together these used 45 vCPU-minutes."]}}